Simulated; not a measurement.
{"formula": "C22H32CoN2O10", "space_group": "P1", "property": "magnetic ground state among collinear orders", "method": {"name": "r²SCAN+rVV10", "program": "dft", "known_error": "On insulators without a U in our tests, it told rightly whether a magnet has a net moment or is an antiferromagnet in 124 of 135, missed measured ordered moments by 0.4 μB on average, and gave an order to 9 of 22 that really have none. Its competing phases and elements may have used any of our builds. Put on one zero, their energies agreed within 0.13 meV per atom in nine of ten, but about one magnetic run in fifty ended in another state."}, "notes": ["The moments are spins alone, and a site's is that within a sphere whose radius is about 0.4 of its atom's shortest bond.", "A label such as N1 counts that element's sites, in the structure's order.", "Without a U, the gap in r²SCAN+rVV10 of a compound with moments on an open d shell can be several times too narrow."], "caution": "Some of these results are doubtful; see the notes after them.", "structure": {"cell": {"a": 7.038, "b": 7.329, "c": 11.218, "alpha": 85.43, "beta": 75.92, "gamma": 85.77}, "sites": [["N", "1a", -0.01, -0.0002, 0.0001], ["N", "1a", 0.1714, 0.2119, 0.2982], ["H", "1a", -0.017, 0.2536, 0.9006], ["H", "1a", 0.0896, 0.7446, 0.5975], ["H", "1a", 0.0592, 0.0644, 0.8069], ["H", "1a", 0.1066, 0.1483, 0.4918], ["H", "1a", 0.0997, 0.4726, 0.3751], ["H", "1a", 0.1336, 0.8504, 0.3899], ["H", "1a", 0.1277, 0.785, 0.8847], ["H", "1a", 0.1385, 0.3586, 0.7044], ["H", "1a", 0.2504, 0.4756, 0.2249], ["H", "1a", 0.2807, 0.3704, 0.9927], ["H", "1a", 0.3652, 0.0249, 0.8922], ["H", "1a", 0.3872, 0.5762, 0.4261], ["H", "1a", 0.4096, 0.0239, 0.3075], ["H", "1a", 0.4211, 0.2381, 0.3698], ["H", "1a", 0.3751, 0.8791, 0.6661], ["H", "1a", 0.4693, 0.2215, 0.2075], ["H", "1a", 0.4205, 0.7433, 0.2222], ["H", "1a", 0.5112, 0.7045, 0.8283], ["H", "1a", 0.5516, 0.523, 0.039], ["H", "1a", 0.6186, 0.6621, 0.2545], ["H", "1a", 0.5946, 0.9812, 0.4676], ["H", "1a", 0.6695, 0.2008, 0.8207], ["H", "1a", 0.6917, 0.5026, 0.4735], ["H", "1a", 0.7155, 0.9229, 0.1081], ["H", "1a", 0.7439, 0.4381, 0.0807], ["H", "1a", 0.7131, 0.1427, 0.0287], ["H", "1a", 0.731, 0.941, 0.9471], ["H", "1a", 0.801, 0.5744, 0.88], ["H", "1a", 0.8598, 0.3537, 0.629], ["H", "1a", 0.9072, 0.8121, 0.2808], ["H", "1a", 0.9024, 0.2155, 0.4289], ["H", "1a", 0.9585, 0.7154, 0.0184], ["Co", "1a", 0.0867, 0.0981, 0.1497], ["C", "1a", -0.0018, 0.939, 0.4044], ["C", "1a", 0.0427, 0.1359, 0.413], ["C", "1a", 0.071, 0.1238, 0.8916], ["C", "1a", 0.0741, 0.8105, 0.9823], ["C", "1a", 0.1256, 0.4106, 0.2866], ["C", "1a", 0.2344, 0.7539, 0.0484], ["C", "1a", 0.2829, 0.1571, 0.888], ["C", "1a", 0.2968, 0.3513, 0.689], ["C", "1a", 0.3805, 0.1716, 0.2962], ["C", "1a", 0.3915, 0.2651, 0.7752], ["C", "1a", 0.4052, 0.4353, 0.5799], ["C", "1a", 0.5327, 0.8525, 0.6515], ["C", "1a", 0.5955, 0.267, 0.7535], ["C", "1a", 0.6089, 0.433, 0.557], ["C", "1a", 0.6078, 0.7584, 0.7441], ["C", "1a", 0.6547, 0.91, 0.5397], ["C", "1a", 0.7018, 0.3507, 0.6452], ["C", "1a", 0.7741, 0.002, 0.0221], ["C", "1a", 0.8102, 0.7199, 0.7239], ["C", "1a", 0.8568, 0.873, 0.5209], ["C", "1a", 0.9337, 0.7805, 0.613], ["C", "1a", 0.9516, 0.4542, 0.2306], ["O", "1a", 0.2748, 0.8628, 0.1201], ["O", "1a", 0.2855, 0.2357, 0.0024], ["O", "1a", 0.3033, 0.5163, 0.5004], ["O", "1a", 0.3159, 0.5975, 0.0304], ["O", "1a", 0.4789, 0.6903, 0.2886], ["O", "1a", 0.6878, 0.4764, 0.0106], ["O", "1a", 0.8693, 0.612, 0.2391], ["O", "1a", 0.8959, 0.62, 0.8045], ["O", "1a", 0.8994, 0.3308, 0.1741], ["O", "1a", 0.9187, 0.9412, 0.2978]], "relaxed_in": "r²SCAN+rVV10", "starting_structure": "a measured one from the Crystallography Open Database"}, "values": {"magnetic_order": "ferromagnetic", "kind_of_order_is_decided_in_this_method": false, "net_moment_μB_per_formula_unit": 3.0, "magnetisation_T": 0.063, "site_moments_μB": {"N1": 0.04, "N2": 0.04, "Co": 2.56, "O1": 0.03, "O9": 0.03}, "list_of_orders": [{"order": "spins opposed in all of the Co–Co pairs at 7.04 Å, all at 7.33 Å and none at 11.22 Å", "energy_meV_per_magnetic_atom": -0.1}, {"order": "spins opposed in all of the Co–Co pairs at 7.04 Å, all at 7.33 Å and all at 11.22 Å", "energy_meV_per_magnetic_atom": -0.1}, {"order": "spins opposed in none of the Co–Co pairs at 7.04 Å, all at 7.33 Å and all at 11.22 Å", "energy_meV_per_magnetic_atom": -0.1}, {"order": "spins opposed in none of the Co–Co pairs at 7.04 Å, all at 7.33 Å and none at 11.22 Å", "energy_meV_per_magnetic_atom": -0.1}, {"order": "parallel spins", "energy_meV_per_magnetic_atom": 0}]}, "ground_state": {"method": "r²SCAN+rVV10", "program": "dft", "energy_above_hull_meV_per_atom": 148}, "notes_on_the_results": {"notes": ["By their coarse meshes of k-points, the list's energies can be several meV off.", "Its volume ends 6% smaller than in the measured structure from which it began. The calculation leaves out thermal and zero-point expansion.", "The magnetic order is undecided, since the lowest states are too close to rank with confidence. One of them has opposed spins and no net moment, and the values are for another. The spins lie 7.0 Å or more apart and hardly couple, so they would be paramagnetic at all but the lowest temperatures.", "No state is clearly lower than this one, of those found from nine collinear starts. The list's distances and energies, per Co, are from rougher runs with fewer k-points, on the structure relaxed from parallel spins. With the full k-points, and relaxed only where that promised a gain, the best other state lies 0.1 meV per Co lower. That is so slight that parallel spins are shown by convention. The list leaves out further states, from 0.0 up.", "Other spin states of Co were relaxed from the one that is given, of a net 3 μB per Co, with any net moment held. They kept its symmetry, so another distortion could lower them. The state of 1 μB lies 203 meV per Co higher."]}}